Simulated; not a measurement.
{"formula": "WCrMn2Fe2Al2", "space_group": "P-4m2", "property": "magnetic moments under pressure", "method": {"name": "r²SCAN, from cells of slightly less and more volume with the shape and atoms relaxed, at 0 K", "program": "dft", "known_error": "In our tests of r²SCAN on three strongly magnetic metals, the net moment's fall with pressure was within 12% of the measured one in two of them, but three times too small in YFe₂, and in 29 crystals whose d ln m/d ln V was 1 or more, another meta-GGA found no magnetic order in half, and typically differed by a factor of two in the rest."}, "notes": ["r²SCAN can give V, Cr or Mn moments that are too large, or that the real metal lacks, and may then make it far too soft. In one test, on ten metals in which a third or more of the atoms were of those elements and had at least 1 μB, three bulk moduli were 24 to 43% below the measured ones, and the rest within 18%.", "The values leave out spin–orbit coupling.", "The remaining notes are on the crystal's structure and ground state.", "r²SCAN puts the magnetic metals Cr, Fe and Co too low in energy beside many of their compounds, so one that has been made can seem unstable, most of all where that element is among its competing phases.", "r²SCAN can give a metal moments that are too large, or that the real one lacks, and can choose the wrong order."], "values": {"log_moment_slope_with_log_volume": 1.15, "hydrostatic_bulk_modulus_GPa": 121}, "structure": {"cell": {"a": 4.184, "c": 6.2}, "sites": [["W", "1a", 0, 0, 0], ["Cr", "1c", 0.5, 0.5, 0.5], ["Mn", "2g", 0, 0.5, 0.2554], ["Fe", "2g", 0, 0.5, 0.7583], ["Al", "1b", 0.5, 0.5, 0], ["Al", "1d", 0, 0, 0.5]], "relaxed_in": "r²SCAN", "starting_structure": "a calculated one from the Open Quantum Materials Database"}, "ground_state": {"method": "r²SCAN", "program": "dft", "energy_above_hull_meV_per_atom": 112, "magnetic_order": "antiferromagnetic"}, "notes_on_the_results": {"notes": ["With 2% less and more volume (steps of 0.02 in ln V), and the shape and atoms relaxed, in the same magnetic order, the pressure changes by +2.52 and −2.34 GPa, which is a bulk modulus of 121 GPa. Each 1% of volume changes a by 0.24% and c by 0.52%.", "The integral of the spin density's size, which is 2.03 μB per atom, changes by −2.37% when squeezed and by +2.22% when stretched, so d ln m/d ln V is 1.15."]}, "run_times": {"this_property": ["r²SCAN relaxation in a fixed cell, 7 runs (16 atoms, 392 k-points, spin-polarised): from 36 s (1 step) to 82 s (4 steps) on 16 vCPUs (AMD EPYC), summing to 6.6 min."]}}